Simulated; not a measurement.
{"formula": "NH4Te2·NH3", "space_group": "P1", "property": "relaxed structure and formation energy", "method": {"name": "r²SCAN+rVV10", "program": "dft", "known_error": "On molecular and organic crystals with hydrogen in our tests, none with a Hubbard U, it put 14 formation energies 0.1 eV per atom below their measured enthalpies, and made volumes 5% too small, on average. Its competing phases and elements may have used any of our builds. Put on one zero, their energies agreed within 0.13 meV per atom in nine of ten, but about one magnetic run in fifty ended in another state."}, "notes": ["The values with spin–orbit coupling rest on a further run, with no atom moved. All the others leave it out.", "The hull is built from a list of measured and predicted phases of these elements, in the same method. Most of those were relaxed by a learned potential and then loosely by DFT, which in a few left the potential's cell as it was.", "The states at the Fermi level are averaged over about 0.1 eV.", "The formation energy leaves out zero-point energy, which matters with so much hydrogen, and in our tests those of compounds rich in N–H bonds lay 0.06 to 0.19 eV per atom below their measured enthalpies.", "A label such as N1 counts that element's sites, in the structure's order.", "Our list of phases has no other structure of this formula, so none was compared."], "values": {"formation_energy_eV_per_atom": -0.279, "energy_above_hull_meV_per_atom": 10, "cohesive_energy_eV_per_atom": 3.09, "band_gap_eV": 0.0, "states_at_fermi_level_per_eV_per_atom": 0.11, "unenhanced_sommerfeld_coefficient_mJ_per_K2_per_mol_of_atoms": 0.27, "density_g_per_cm3": 3.25, "volume_Å3_per_atom": 13.49, "magnetic_order": "none", "formation_energy_with_spin_orbit_eV_per_atom": -0.279, "band_gap_with_spin_orbit_eV": 0.0, "states_at_fermi_level_with_spin_orbit_per_eV_per_atom": 0.12, "dimensions_of_bonding": 1, "is_polar": true, "nearest_neighbours_Å": {"N–H": 1.02, "H–Te": 2.78, "Te–Te": 2.81}, "neighbours": {"N1": "4 H (1 at 1.02, 2 at 1.03 and 1 at 1.11 Å)", "N2": "3 H at 1.02 Å", "H1": "1 N at 1.11 Å, facing 1 N at 1.59 Å (N–H···N 176°)", "H2": "1 N at 1.03 Å, facing 1 N at 2.95 Å (N–H···N 114°, beyond van der Waals contact)", "H3": "1 N at 1.02 Å, facing 1 N at 3.00 Å (N–H···N 111°, beyond van der Waals contact)", "H4, H5, H6 and H7": "1 N at 1.02 to 1.03 Å", "Te1": "2 Te at 2.81 and 3.03 Å (125° apart)", "Te2": "1 H at 2.78 Å and 2 Te at 2.81 and 3.03 Å (Te–Te–Te 125°)"}, "lowest_mixture_of_other_formulas": [{"formula": "(NH4)2Te", "space_group": "Fm-3m", "share_of_atoms": 0.5, "formation_energy_eV_per_atom": -0.313, "structure_is_by_analogy": true}, {"formula": "NH3", "space_group": "P2_13", "share_of_atoms": 0.364, "formation_energy_eV_per_atom": -0.365, "structure_is_from": "the Materials Project"}, {"formula": "Te", "share_of_atoms": 0.136}], "energy_above_that_mixture_meV_per_atom": 10}, "structure": {"cell": {"a": 4.892, "b": 5.17, "c": 6.106, "alpha": 98.58, "beta": 94.15, "gamma": 102.18}, "sites": [["N", "1a", 0, 0, 0], ["N", "1a", 0.3282, 0.4594, 0.9228], ["H", "1a", 0.1268, 0.1901, 0.9647], ["H", "1a", 0.1197, 0.9304, 0.1133], ["H", "1a", 0.2373, 0.5389, 0.801], ["H", "1a", 0.383, 0.5994, 0.0642], ["H", "1a", 0.5085, 0.4194, 0.8677], ["H", "1a", 0.8256, 0.0321, 0.073], ["H", "1a", 0.9403, 0.8615, 0.856], ["Te", "1a", 0.5392, -0.002, 0.4698], ["Te", "1a", 0.8171, 0.5256, 0.4449]], "relaxed_in": "r²SCAN+rVV10", "before_relaxation": {"source": "a guess, made by putting other elements into another crystal's structure, and relaxing or resizing it with learned potentials", "space_group": "P1", "cell": {"a": 5.087, "b": 5.173, "c": 6.259, "alpha": 96.8, "beta": 98.03, "gamma": 101.03}, "sites": [["N", "1a", 0, 0, 0], ["N", "1a", 0.3407, 0.4307, 0.9006], ["H", "1a", 0.1192, 0.1782, 0.9563], ["H", "1a", 0.1277, 0.9243, 0.1061], ["H", "1a", 0.2584, 0.5432, 0.7971], ["H", "1a", 0.4423, 0.5504, 0.04], ["H", "1a", 0.4808, 0.357, 0.8242], ["H", "1a", 0.8484, 0.0421, 0.0821], ["H", "1a", 0.9185, 0.8634, 0.8624], ["Te", "1a", 0.585, 0.0286, 0.4407], ["Te", "1a", 0.8455, 0.5776, 0.444]]}}, "notes_on_the_results": {"notes": ["DFT reaches this structure both by itself and after a learned potential has taken the relaxation's first steps. No distortion of lower symmetry was looked for, except any that an order of spins or orbitals brings, so the crystal may be unstable against one.", "The strongest bonds, judged by their lengths, form chains and separate NH₄ and NH₃ groups, and the shortest contact between those is N–H at 1.59 Å. Between atoms other than H it is N–N at 2.70 Å.", "The formation energy is relative to N₂ molecules, H₂ molecules and trigonal Te.", "No moments survive from a start with parallel spins."]}, "run_times": {"relaxation_and_ground_state": ["The learned potential PET-MAD, first guess at the structure, which DFT may not use (11 atoms): 12 s on 4 vCPUs (Intel Xeon).", "r²SCAN+rVV10 single point, 4 runs (11 atoms): from 7 s (320 k-points, light settings) to 19 s (320 k-points, spin-polarised, light settings) on 16 vCPUs (Intel Xeon), summing to 46 s.", "r²SCAN+rVV10 relaxation, 15 runs (11 atoms): from 10 s (112 k-points, 8 steps) to 1.9 min (280 k-points, 25 steps) on 16 vCPUs, summing to 16 min.", "r²SCAN+rVV10 single point with band energies (11 atoms, 320 k-points, bands at 799 k-points): 16 s on 16 vCPUs (Intel Xeon).", "r²SCAN+rVV10 single point with density of states (11 atoms, 144 k-points, 1,152-point k-mesh for the density of states): 8 s on 16 vCPUs (AMD EPYC).", "r²SCAN+rVV10+SOC single point with density of states (11 atoms, 144 k-points, 1,152-point k-mesh for the density of states): 44 s on 16 vCPUs (Intel Xeon).", "Together these used 4.8 vCPU-hours."]}}